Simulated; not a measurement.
{"formula": "Mn(O2)2", "space_group": "P2/m", "property": "relaxed structure and formation energy", "method": {"name": "r²SCAN", "program": "dft", "known_error": "On oxides and halides in our tests, it missed measured formation enthalpies by 0.07 eV per atom and volumes by 1% on average. Its competing phases and elements may have used any of our builds. Put on one zero, their energies agreed within 0.13 meV per atom in nine of ten, but about one magnetic run in fifty ended in another state."}, "notes": ["A learned potential took the relaxation's first steps, and DFT finished it. No distortion of lower symmetry was looked for, except any that an order of spins or orbitals brings, so the crystal may be unstable against one.", "The hull is built from a list of measured and predicted phases of these elements, in the same method. Most of those were relaxed by a learned potential and then loosely by DFT, which in a few left the potential's cell as it was.", "In our tests the cohesive energies of 22 transition metals missed by 0.4 eV per atom on average, and a compound carries its elements' errors in proportion.", "The states at the Fermi level are averaged over about 0.1 eV.", "A label such as O1 counts that element's sites, in the structure's order.", "The formation energy is relative to antiferromagnetic δ-Mn (lower in r²SCAN than its usual form) and O₂ molecules.", "Our list of phases has no other structure of this formula, so none was compared.", "r²SCAN can give a metal moments that are too large, or that the real one lacks, and can choose the wrong order."], "structure": {"cell": {"a": 3.752, "b": 3.05, "c": 4.531, "beta": 91.23}, "sites": [["Mn", "1a", 0, 0, 0], ["O", "2m", 0.132, 0, 0.5999], ["O", "2n", 0.3442, 0.5, 0.0835]], "relaxed_in": "r²SCAN", "before_relaxation": {"source": "a calculated one from the Open Quantum Materials Database", "space_group": "P2/m", "cell": {"a": 3.772, "b": 3.071, "c": 4.656, "beta": 92.01}, "sites": [["Mn", "1a", 0, 0, 0], ["O", "2m", 0.1368, 0, 0.5927], ["O", "2n", 0.3518, 0.5, 0.0878]]}}, "values": {"formation_energy_eV_per_atom": -0.733, "energy_above_hull_meV_per_atom": 483, "cohesive_energy_eV_per_atom": 3.65, "band_gap_eV": 0.0, "states_at_fermi_level_per_eV_per_atom": 0.25, "unenhanced_sommerfeld_coefficient_mJ_per_K2_per_mol_of_atoms": 0.59, "density_g_per_cm3": 3.81, "volume_Å3_per_atom": 10.37, "magnetic_order": "ferromagnetic", "kind_of_order_is_decided_in_this_method": true, "net_moment_μB_per_formula_unit": 3.0, "dimensions_of_bonding": 3, "is_polar": false, "nearest_neighbours_Å": {"O–O": 1.33, "Mn–O": 1.89}, "neighbours": {"Mn": "6 O (2 at 1.89 and 4 at 2.03 Å) [MnO₆ octahedron, angles 83 to 97°]", "O1": "1 O at 1.33 Å and 1 Mn at 1.89 Å (O–O–Mn 117°)", "O2": "1 O at 1.41 Å and 2 Mn at 2.03 Å"}, "shortest_distances_of_other_pairs_Å": {"Mn–Mn": 3.05}, "lowest_mixture_of_other_formulas": [{"formula": "MnO2", "space_group": "P4_2/mnm", "share_of_atoms": 0.6, "formation_energy_eV_per_atom": -2.008, "structure_is_from": "the Materials Project"}, {"formula": "O2", "space_group": "C2/m", "share_of_atoms": 0.4, "formation_energy_eV_per_atom": -0.028, "structure_is_from": "the Materials Project"}], "energy_above_that_mixture_meV_per_atom": 483}, "notes_on_the_results": {"notes": ["Through its 6 O, Mn shares edges with 2 Mn.", "Its electrons could fill whole bands, but these overlap the next by at least 1.47 eV. The crystal's O₂ or O₃ groups have unpaired electrons, which r²SCAN spreads into a band. The superoxides of K, Rb and Cs are really insulators (Kováčik et al., 2012, arXiv:1206.1423), and this crystal may well be one too."]}, "run_times": {"relaxation_and_ground_state": ["The learned potential PET-OMat, first guess at the structure, which DFT may not use (5 atoms): 9 s on 4 vCPUs (AMD EPYC).", "r²SCAN single point, 15 runs (spin-polarised): from 8 s (5 atoms, 160 k-points) to 12 s (10 atoms, 180 k-points, light settings) on 4 vCPUs (AMD EPYC), summing to 2.5 min.", "r²SCAN single point, 6 runs (spin-polarised): from 6 s (20 atoms, 98 k-points, light settings) to 28 s (20 atoms, 432 k-points) on 16 vCPUs (AMD EPYC), summing to 69 s.", "r²SCAN relaxation, 8 runs (spin-polarised): from 8 s (5 atoms, 640 k-points, 9 steps) to 23 s (20 atoms, 192 k-points, 9 steps) on 16 vCPUs (AMD EPYC), summing to 2.0 min.", "r²SCAN single point with band energies, 3 runs (5 atoms, 1,680 k-points, spin-polarised): from 9 s (bands at 35 k-points) to 12 s (bands at 1,084 k-points) on 16 vCPUs (AMD EPYC), summing to 31 s.", "Together these used 70 vCPU-minutes."]}}